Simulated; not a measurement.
{"material": "amorphous Si₆₈P₁₅Li₉Zr₈ oxide", "family": "silicate glasses and oxynitrides", "design": {"base": "Si", "second": "Li", "second_percent": 9, "third": "P", "third_percent": 15, "fourth": "Zr", "fourth_percent": 8, "nitrogen": 0}, "nominal_atomic_percent": {"Li": 3.06, "O": 65.99, "P": 5.1, "Si": 23.13, "Zr": 2.72}, "method": "One cell of this glass, which learned potentials quenched from the melt and DFT then relaxed. One cell's values scatter about the glass's. Springs kept the hot anions from pairing. So fast a quench leaves more disorder than a real glass has, and the composition may really crystallise or unmix. VASP then calculated the cells in r²SCAN+rVV10 at one k-point, without spin. A cell counts as relaxed if no force is over 0.15 eV/Å. A learned potential proposes how the ions follow a strain or a field, and directions in which it slides are pinned. That can leave one cell's modulus a fifth too high. The moduli are Voigt's averages, an upper bound. Neighbours are counted within 1.32 times the cation's usual distance to its three nearest anions, and their means are over the cations. The mean bond length averages each kind of bond's median. The formation energy is from the elements' crystals and molecules, whose runs had their own cutoff and k-meshes, with no correction. The electrons' responses are plain r²SCAN's. The spectrum is of independent electrons on a finer mesh, with the empty bands raised by HSE06's shift. Tauc's line is fitted where α is 30,000 to 100,000 per cm, and no gap is given where it ends well below the cells' lowest transitions. The index is at 633 nm, from ε∞ in a finite field, with that spectrum's dispersion.", "check_against_measurements": {"summary": "Against measurements on dense films and bulk glasses of oxides and oxynitrides, this method's mean error, and its root-mean-square error in a change, were: density 1% low and 5% (45 cases); Young's modulus 18% low and 21% (29 cases); index 1% high and 3% (34 cases); dielectric constant κ 3% low and 37% (76 cases); Tauc gap 13% low and 23% (31 cases, and 1 with no value). Over amorphous materials of all sorts, they were 1% high and 2% for 50 bond lengths, and 1% high and 13% for 53 coordination numbers. No formation energy or thermal conductivity was compared.", "properties": {"density": {"bar": "met", "least_change_taken_as_resolved": "12%"}, "Young's modulus": {"bar": "missed, with an error in a change of 21% (23% among films), against a bar of 11% and 64% for predicting no change", "least_change_taken_as_resolved": "26%"}, "refractive index": {"bar": "missed, with an error in a change of 4.1% among films, against a bar of 3.5% and 19% for predicting no change", "least_change_taken_as_resolved": "7%"}, "dielectric constant κ": {"bar": "missed, with an error in a change of 37% (45% among films), against a bar of 15% and 90% for predicting no change", "least_change_taken_as_resolved": "57%"}, "Tauc gap": {"bar": "missed, with an error in a change of 23%, against a bar of 9% and 39% for predicting no change", "least_change_taken_as_resolved": "26%"}, "mean bond length": {"bar": "missed, with an error in a change of 2.7% among films, against a bar of 2% and 22% for predicting no change", "least_change_taken_as_resolved": "4%"}, "mean coordination number": {"bar": "missed, with an error in a change of 13% (15% among films), against a bar of 10% and 69% for predicting no change", "least_change_taken_as_resolved": "17%"}}}, "atoms_in_the_cell": {"Li": 3, "O": 66, "P": 5, "Si": 23, "Zr": 3}, "density_g_per_cm3": 2.438, "youngs_modulus_gpa": 63.765, "mean_coordination": 4.118, "mean_bond_length_angstrom": 1.697, "formation_energy_ev_per_atom": -2.888, "static_dielectric_constant": 4.807, "refractive_index": 1.513, "tauc_gap_ev": 6.418, "bulk_modulus_gpa": 37.415, "shear_modulus_gpa": 26.22, "electronic_dielectric_constant": 2.257, "hse06_gap_between_levels_at_gamma_ev": 5.303, "failures": [], "structure_from_the_learned_potential": {"cubic_cell_side_angstrom": 11.345, "positions_angstrom": {"Li": [[2.165, 2.05, 8.694], [4.671, 4.441, 3.696], [10.459, 0.243, 1.861]], "O": [[4.824, 3.99, 1.988], [9.854, 9.771, 1.921], [1.229, 10.258, 6.529], [8.043, 9.408, 0.156], [6.381, 1.891, 9.15], [10.654, 1.176, 0.351], [10.514, 3.049, 6.711], [7.695, 1.718, 6.756], [0.997, 8.888, 2.748], [6.076, 2.006, 0.568], [2.14, 4.675, 0.197], [3.465, 8.421, 3.457], [9.73, 7.343, 6.413], [0.781, 5.492, 7.927], [2.538, 10.96, 3.274], [10.347, 9.674, 10.774], [7.395, 0.253, 4.762], [4.825, 6.297, 3.676], [4.42, 8.237, 10.535], [1.201, 8.013, 5.214], [9.517, 5.161, 5.201], [10.726, 3.012, 9.962], [2.942, 3.98, 4.568], [4.332, 3.24, 6.71], [5.278, 0.821, 6.947], [9.971, 10.059, 7.138], [9.215, 4.711, 8.652], [4.922, 7.154, 8.313], [7.686, 0.413, 10.903], [3.293, 8.636, 6.8], [5.578, 10.192, 0.47], [3.489, 6.064, 6.474], [9.61, 7.577, 0.632], [6.692, 9.205, 3.875], [8.158, 3.104, 10.61], [5.025, 7.819, 1.656], [3.702, 1.383, 4.808], [1.652, 2.438, 6.82], [9.741, 5.095, 11.218], [7.333, 10.975, 8.319], [7.405, 11.11, 2.161], [0.421, 6.318, 1.155], [6.103, 2.372, 4.956], [4.387, 5.504, 10.394], [5.543, 7.742, 5.831], [7.757, 9.001, 6.229], [0.68, 2.738, 4.378], [2.486, 6.901, 9.449], [10.723, 9.798, 4.67], [2.912, 6.509, 1.98], [11.245, 6.899, 9.979], [5.123, 11.112, 3.407], [8.788, 8.546, 8.681], [1.243, 4.584, 2.816], [1.143, 1.251, 9.904], [2.779, 3.95, 8.96], [11.008, 0.792, 5.724], [0.87, 8.101, 7.849], [10.112, 0.716, 9.265], [3.089, 9.508, 1.127], [10.379, 7.338, 3.818], [0.923, 4.939, 5.44], [3.919, 2.892, 11.046], [8.627, 2.456, 4.472], [3.846, 1.544, 2.018], [7.799, 7.006, 4.546]], "P": [[4.113, 7.168, 2.755], [9.583, 9.124, 0.62], [1.47, 4.09, 4.274], [11.071, 1.481, 10.287], [7.558, 1.786, 5.185]], "Si": [[0.317, 2.233, 5.952], [3.791, 0.669, 3.356], [6.666, 10.774, 3.568], [2.489, 9.485, 2.637], [11.073, 10.599, 6.037], [0.138, 8.493, 4.07], [4.522, 8.973, 0.584], [10.614, 6.426, 0.035], [9.418, 3.977, 10.075], [7.038, 1.96, 10.633], [4.334, 7.374, 6.812], [1.705, 8.709, 6.602], [4.767, 1.963, 5.884], [6.644, 0.978, 7.824], [9.044, 8.661, 7.123], [4.672, 2.696, 1.148], [1.016, 6.823, 8.824], [3.309, 4.251, 10.452], [7.098, 10.676, 0.653], [1.734, 5.473, 1.516], [9.336, 6.691, 4.885], [4.087, 6.919, 9.671], [6.89, 8.209, 5.122]], "Zr": [[2.657, 4.318, 6.909], [8.963, 10.463, 9.364], [10.344, 4.916, 7.009]]}}, "structure_relaxed_by_dft": {"cubic_cell_side_angstrom": 11.357, "positions_angstrom": {"Li": [[2.15, 2.043, 8.721], [4.696, 4.446, 3.704], [10.36, 0.305, 1.896]], "O": [[4.766, 4.009, 1.972], [9.876, 9.795, 1.919], [1.225, 10.264, 6.527], [8.08, 9.431, 0.156], [6.391, 1.891, 9.166], [10.592, 1.185, 0.342], [10.524, 3.045, 6.717], [7.694, 1.716, 6.762], [1.006, 8.88, 2.739], [6.082, 2.036, 0.579], [2.15, 4.683, 0.203], [3.475, 8.429, 3.457], [9.748, 7.364, 6.401], [0.786, 5.493, 7.933], [2.547, 10.962, 3.285], [10.376, 9.696, 10.783], [7.401, 0.252, 4.773], [4.832, 6.308, 3.682], [4.428, 8.229, 10.549], [1.207, 8.017, 5.212], [9.517, 5.161, 5.216], [10.733, 3.018, 9.981], [2.945, 3.985, 4.582], [4.327, 3.243, 6.722], [5.282, 0.819, 6.964], [9.978, 10.076, 7.125], [9.231, 4.723, 8.66], [4.933, 7.162, 8.317], [7.683, 0.422, 10.922], [3.298, 8.641, 6.8], [5.602, 10.184, 0.468], [3.487, 6.066, 6.495], [9.647, 7.608, 0.63], [6.695, 9.217, 3.884], [8.169, 3.111, 10.616], [5.033, 7.822, 1.663], [3.704, 1.378, 4.818], [1.649, 2.436, 6.827], [9.761, 5.113, 11.229], [7.35, 10.983, 8.33], [7.422, 11.119, 2.167], [0.432, 6.329, 1.162], [6.104, 2.363, 4.971], [4.396, 5.494, 10.394], [5.55, 7.73, 5.829], [7.76, 9.0, 6.238], [0.689, 2.75, 4.382], [2.498, 6.899, 9.445], [10.738, 9.795, 4.659], [2.922, 6.524, 1.986], [11.275, 6.91, 9.995], [5.136, 11.134, 3.407], [8.816, 8.561, 8.688], [1.262, 4.599, 2.831], [1.125, 1.256, 9.967], [2.769, 3.957, 8.973], [11.024, 0.789, 5.706], [0.87, 8.102, 7.847], [10.125, 0.732, 9.26], [3.104, 9.515, 1.127], [10.404, 7.326, 3.814], [0.919, 4.946, 5.442], [3.909, 2.877, 11.05], [8.621, 2.455, 4.475], [3.852, 1.541, 2.025], [7.814, 7.021, 4.539]], "P": [[4.121, 7.175, 2.761], [9.618, 9.151, 0.617], [1.477, 4.1, 4.282], [11.058, 1.488, 10.309], [7.56, 1.782, 5.194]], "Si": [[0.314, 2.23, 5.951], [3.795, 0.665, 3.364], [6.676, 10.785, 3.575], [2.494, 9.491, 2.635], [11.083, 10.606, 6.023], [0.144, 8.488, 4.062], [4.535, 8.972, 0.582], [10.638, 6.442, 0.04], [9.43, 3.992, 10.09], [7.044, 1.972, 10.654], [4.34, 7.379, 6.816], [1.708, 8.716, 6.602], [4.763, 1.96, 5.901], [6.651, 0.974, 7.839], [9.057, 8.674, 7.124], [4.658, 2.699, 1.147], [1.022, 6.829, 8.828], [3.31, 4.249, 10.467], [7.117, 10.684, 0.657], [1.747, 5.483, 1.523], [9.349, 6.694, 4.879], [4.1, 6.915, 9.675], [6.893, 8.212, 5.125]], "Zr": [[2.651, 4.323, 6.928], [8.983, 10.478, 9.377], [10.358, 4.916, 7.013]]}}, "run_times": ["melt and quench on the learned potential PET-MAD-S 1.6 (with VASP's single points, to correct its pressure), 6 runs (97 to 100 atoms): 7,737 to 11,647 s each on 4 vCPUs (AMD EPYC).", "r²SCAN+rVV10 relaxation in VASP, 6 runs (97 to 100 atoms): 367 to 459 s each on 16 vCPUs (AMD EPYC, Intel Xeon).", "r²SCAN response to a field in VASP, 4 runs (97 to 100 atoms): 1,429 to 2,728 s each on 16 vCPUs (AMD EPYC).", "r²SCAN+rVV10 force constants in VASP, 4 runs (97 to 100 atoms): 449 to 810 s each on 16 vCPUs (AMD EPYC).", "r²SCAN+rVV10 elastic constants in VASP, 6 runs (97 to 100 atoms): 920 to 1,820 s each on 16 vCPUs (AMD EPYC).", "HSE06 levels in VASP, 4 runs (97 to 100 atoms): 150 to 186 s each on 16 vCPUs (AMD EPYC, Intel Xeon).", "r²SCAN optical spectrum in VASP, 4 runs (97 to 100 atoms): 489 to 1,278 s each on 16 vCPUs (AMD EPYC).", "r²SCAN response to a field in VASP (again, by damped steps, as the Born charges had missed their sum rule) (100 atoms): 1,577 s on 16 vCPUs (AMD EPYC)."]}